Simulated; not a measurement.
{"formula": "SnS", "space_group": "Cmcm", "property": "Bader charges", "method": {"name": "r²SCAN+rVV10, with Bader's analysis of the density", "program": "our DFT code", "known_error": "In our tests on over 100 crystals, our DFT code's and VASP's mean charges of an element differed by 0.01 e in the median, and by about 0.3 e at most, in perchlorates, where our DFT code's match a calculation with all the electrons."}, "notes": ["A Bader charge is not an oxidation state: in a salt it's usually smaller, and in an alloy it also counts how the atoms share the space.", "Our own script averages the atoms' charges, and gives any maximum of the density on a bond between two like atoms of a non-metal or metalloid to those atoms.", "The values leave out spin–orbit coupling.", "The remaining notes are on the crystal's structure and ground state.", "A real form can lie above another if it is made at high pressure or temperature. DFT can also misrank two forms, as r²SCAN puts rutile above anatase, and hcp Co above bcc."], "caution": "The crystal's structure or ground state is in some doubt; see the notes after the results.", "values": {"mean_charges_e": {"Sn": 1.04, "S": -1.04}, "mean_basin_volumes_Å3": {"Sn": 22.0, "S": 25.8}}, "structure": {"cell": {"a": 4.062, "b": 11.566, "c": 4.063}, "sites": [["Sn", "4c", 0, 0.1251, 0.25], ["S", "4c", 0, 0.3476, 0.25]], "relaxed_in": "r²SCAN+rVV10", "starting_structure": "a measured one from the Crystallography Open Database"}, "ground_state": {"method": "r²SCAN+rVV10", "program": "our DFT code", "energy_above_hull_meV_per_atom": 23, "magnetic_order": "none"}, "notes_on_the_results": {"notes": ["The remaining notes are on the crystal's structure and ground state.", "The crystal lies 23 meV per atom above another structure of this formula, a measured one (COD 8104281) in space group Pnma.", "In r²SCAN+rVV10, a gap as narrow as this crystal's is often half the real one, or less."]}, "run_times": {"this_property": ["Our DFT code, r²SCAN+rVV10 single point with Bader charges (4 atoms, 400 k-points): 6 s on 4 vCPUs (AMD EPYC)."]}}